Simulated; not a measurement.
{"formula": "BaSr7Cu2Co6O24", "space_group": "Amm2", "property": "magnetic ground state among collinear orders", "method": {"name": "r²SCAN+U (U = 2.3 eV on Co)", "program": "dft", "known_error": "On oxides and halides with a U in our tests, it told rightly whether a magnet has a net moment or is an antiferromagnet in 158 of 184, missed measured ordered moments by 0.3 μB on average, and gave an order to 10 of 11 that really have none. Its competing phases and elements may have used any of our builds. Put on one zero, their energies agreed within 0.13 meV per atom in nine of ten, but about one magnetic run in fifty ended in another state."}, "notes": ["The moments are spins alone, and a site's is that within a sphere whose radius is about 0.4 of its atom's shortest bond.", "A label such as Co1 counts that element's sites, in the structure's order.", "Moments that are too large can reverse the polarisation's sign, as they do in iron.", "r²SCAN binds monovalent Cu in oxides too weakly against divalent Cu and the metal, by about 0.1 eV for each Cu atom in our test against measurement. So it makes Cu₂O unstable against CuO and Cu, though the real one is stable."], "caution": "Some of these results are doubtful; see the notes after them.", "values": {"magnetic_order": "ferromagnetic", "kind_of_order_is_decided_in_this_method": true, "net_moment_μB_per_formula_unit": 16.74, "magnetisation_T": 0.43, "site_moments_μB": {"Cu": -0.19, "Co1": 2.29, "Co2": 2.38, "O1": 0.03, "O2": -0.07, "O3": 0.03, "O4": -0.08, "O7": 0.07, "O8": 0.15, "O9": 0.07, "O10": 0.14}, "spin_polarisation_at_fermi_level_percent": -29, "list_of_orders": [{"order": "parallel spins on Co1 and Co2 with Cu opposed", "energy_meV_per_magnetic_atom": 0}, {"order": "spins opposed in none of the Co1–Co2 pairs at 3.81 Å, none at 3.84 Å, none of the Co1–Co1 pairs at 3.87 Å and all of the Co2–Co2 pairs at 3.91 Å", "energy_meV_per_magnetic_atom": 46}, {"order": "spins opposed in none of the Co1–Co2 pairs at 3.81 Å, none at 3.84 Å, all of the Co1–Co1 pairs at 3.87 Å and none of the Co2–Co2 pairs at 3.91 Å", "energy_meV_per_magnetic_atom": 52}, {"order": "spins opposed in all of the Co1–Co2 pairs at 3.81 Å, all at 3.84 Å, all of the Co1–Co1 pairs at 3.87 Å and all of the Co2–Co2 pairs at 3.91 Å", "energy_meV_per_magnetic_atom": 245}]}, "structure": {"cell": {"a": 7.788, "b": 10.829, "c": 10.796}, "sites": [["Ba", "2a", 0, 0, -0.0006], ["Sr", "2a", 0, 0, 0.4999], ["Sr", "2b", 0.5, 0, -0.0014], ["Sr", "2b", 0.5, 0, 0.5001], ["Sr", "4d", 0, 0.2512, 0.2497], ["Sr", "4e", 0.5, 0.2511, 0.2494], ["Cu", "4c", 0.2509, 0, 0.2501], ["Co", "4c", 0.2512, 0, 0.7487], ["Co", "8f", 0.251, 0.2487, 0.4995], ["O", "2a", 0, 0, 0.2554], ["O", "2a", 0, 0, 0.7409], ["O", "2b", 0.5, 0, 0.2511], ["O", "2b", 0.5, 0, 0.7532], ["O", "4d", 0, 0.2438, 0.5031], ["O", "4e", 0.5, 0.2508, 0.4963], ["O", "8f", 0.2559, 0.1215, 0.6273], ["O", "8f", 0.2505, 0.129, 0.3796], ["O", "8f", 0.2502, 0.1242, 0.8687], ["O", "8f", 0.2549, 0.132, 0.1212]], "relaxed_in": "r²SCAN+U (U = 2.3 eV on Co)", "starting_structure": "a calculated one from the Materials Project"}, "ground_state": {"method": "r²SCAN+U", "program": "dft", "energy_above_hull_meV_per_atom": 98}, "notes_on_the_results": {"notes": ["By their coarse meshes of k-points, the list's energies can be several meV off.", "The polarisation is averaged over about 0.1 eV, and is negative since it favours the minority spin.", "The pairs that O bridges at over 140° are Co–O–Co at 3.81 to 3.91 Å (175 to 178°), all parallel; Co–O–Cu at 3.81 Å (180°) and 3.84 Å (178°), all opposed; and Cu–O–Cu at 3.88 Å (179°) and 3.91 Å (177°), all parallel.", "This is the lowest state found from 36 collinear starts. The list's distances and energies, per Co, are from rougher runs with fewer k-points, on the structure relaxed from parallel spins. With the two compared states relaxed and with the full k-points, the best other state (spins opposed in half of the Co1–Co2 pairs at 3.81 Å, half at 3.84 Å, none of Co1–Co1 at 3.87 Å and none of Co2–Co2 at 3.91 Å) lies 36 meV per Co higher. The list leaves out further states, from +62 up.", "The best other state, which lay at +70 meV per Co in the rougher runs, has relaxed into a structure that differs from the ground state's by a strain of up to 0.6% and shifts of up to 0.18 Å. A start with parallel spins that is relaxed from there reaches no clearly lower form.", "The electrons with a U may settle in several states, and this is the lowest that a search found in this cell.", "The crystal comes out as a metal with its U, which suits insulators: a U favours moments, and an order of charges or orbitals that would open a gap can be missed."]}}